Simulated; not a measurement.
{"formula": "Sc5As3", "space_group": "Pnma", "property": "orbital make-up of the electronic states", "method": {"name": "r²SCAN, with Löwdin's projections of the states", "program": "our DFT code", "known_error": "In our tests on 61 crystals, our DFT code and VASP agreed within 0.05 eV on a centre and 1 point on a share nine times in ten, but another choice of orbitals often changes a share by 10 to 60% of itself, and typically moves a centre by 0.1 eV, or by 0.3 for an early metal's d and 0.7 for a metal's p."}, "notes": ["Our DFT code projects the states on free atoms' orbitals, made orthogonal by Löwdin's method, and our own script averages over energy, so counts and shares are approximate.", "A shell's centre is the mean energy of the middle 80% of its filled states, over all its element's atoms, and its marks are the means around their 10% and 90% points. Its count includes its share of the bonds, so a formally empty shell has one too.", "Energies are from the Fermi level, and states are counted down to −17 eV. A shell may have gaps between its marks, so its centre is a mean and needn't be a level. Weight in a distant band can pull a mark far out, and the centre too.", "Densities of states are of both spins, and are converged to about 5%, except beside narrow peaks and in dips. Those at the Fermi level are averaged over about 0.1 eV, so beside a steep edge they take in its tail.", "The rest of the states lies in shells that aren't named, such as most elements' outer s, or in no orbital, as between the atoms. Most metals' empty p shells aren't projected on, so their neighbours' counts and shares take in part of that weight.", "The d shell of Sc is wide enough to take in part of the neighbours' states, so its weight in the filled states and at the Fermi level can be too high."], "structure": {"cell": {"a": 10.751, "b": 8.137, "c": 7.245}, "sites": [["Sc", "4c", 0.004, 0.25, 0.0294], ["Sc", "4c", 0.2219, 0.25, 0.3346], ["Sc", "4c", 0.2941, 0.25, 0.8487], ["Sc", "8d", 0.0718, 0.0532, 0.6902], ["As", "4c", 0.4817, 0.25, 0.0836], ["As", "8d", 0.1725, 0.5094, 0.0627]], "relaxed_in": "r²SCAN", "starting_structure": "a calculated one from the Materials Project"}, "values": {"filled_shells": {"Sc 3d": {"electrons_per_atom": 1.9, "centre_eV": -1.9, "lower_mark_eV": -6.2, "upper_mark_eV": -0.2}, "As 4s": {"electrons_per_atom": 1.6, "centre_eV": -11.6, "lower_mark_eV": -12.1, "upper_mark_eV": -10.5}, "As 4p": {"electrons_per_atom": 4.1, "centre_eV": -3.62, "lower_mark_eV": -5.1, "upper_mark_eV": -2.5}}, "states_at_the_fermi_level_per_eV_per_atom": 0.71, "mean_states_per_eV_per_atom_in_ranges_from_the_fermi_level": {"−1.5 to 0 eV": 0.5, "−0.3 to 0 eV": 0.79, "0 to 0.3 eV": 0.71, "0 to 1.5 eV": 0.77}, "shares_at_the_fermi_level_percent": {"Sc 3d": 88, "As 4p": 3, "the rest": 8}, "states_at_the_fermi_level_per_eV_per_atom_of_its_element": {"Sc 3d": 1.0, "As 4s": 0.005, "As 4p": 0.059}}, "ground_state": {"method": "r²SCAN", "program": "our DFT code", "energy_above_hull_meV_per_atom": 0, "magnetic_order": "none"}, "notes_on_the_results": {"notes": ["Within 1.5 eV of the Fermi level the density of states, per eV and atom and averaged over about 0.1 eV, is highest (0.98) at +1.00 eV. Unaveraged, it is under 0.002, as in a gap or a very light band, from about −1.87 to −1.22 eV."]}, "run_times": {"this_property": ["Our DFT code, r²SCAN single point with density of states (32 atoms, 100 k-points, 432-point k-mesh for the density of states): 3.2 min on 16 vCPUs (AMD EPYC)."]}}